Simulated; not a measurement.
{"material": "Ti₃Rh₅ on Ge(001)", "family": "metallic compounds on silicon and germanium", "design": {"semiconductor": "Ge", "face": "(001)", "contact": "Ti3Rh5"}, "name": "Ti₃Rh₅ on Ge(001)", "semiconductor": "Ge", "semiconductor_face": "(001)", "contact": "Ti3Rh5", "contact_structure": "relaxed from COD 1523696", "contact_space_group": "Pbam", "spin": "none, so any magnetic order is left out", "terminating_element": null, "segregated_element": null, "method": "Periodic cells of alternating semiconductor and contact, each with two interfaces and its own orientation of the contact, which takes the strain. The learned potential PET-MAD chose each cell's endings and arrangement. Our DFT code then relaxed all but the semiconductor's middle in r²SCAN (PAW, 480 eV). A barrier joins r²SCAN's Fermi level to the bulk's HSE06 band edges through the electrostatic potential in that middle, with spin–orbit coupling in the valence edge. It and the interface energy are means of the cell's two interfaces. The interface energy is against the bulk semiconductor and the strained contact, whose strain energy is the learned potential's, at the chemical potentials given, which are in the middle of any range that is left free, and against the pure element for any added atoms. That with no reservoir has each cell at the potentials that favour it least, of those that the two crystals allow. A relaxation has settled once its forces are under 0.12 eV/Å and the next step promises under 0.03 eV, or once they are under 0.35 eV/Å and two steps have gained under 0.03 eV.", "check_against_measurements": {"summary": "This method failed its comparison with measurements on such contacts. Against published barriers of 12 compound contacts on Si and Ge, half of them sputtered nitrides and most with one reading, it was 0.30 eV off (root mean square). The difference between two contacts was 0.36 eV off, which is worse than the 0.26 eV of predicting none, and had the right sign in only 7 of 18 pairs that differ by 0.2 eV or more. Three of the nitrides, including the worst miss, had an amorphous layer at the interface, which the calculation lacks, but it fails without them too. SiGe and interface energies are unchecked. So these values are this method's, and aren't known to be a real contact's.", "properties": {}}, "known_limit": "In the comparison with measurements, six of the seven contacts on Ge whose electron barriers were calculated under 0.35 eV measure 0.49 to 0.60 eV. So a low calculated electron barrier on Ge, or a high one for holes, is probably not a real contact's.", "notes": ["every interface is clean and at 0 K; the search lets the outer 3 to 4 Å of each crystal mix, which for a reactive metal can take up most or all of the contact, as that may be only 11 Å thick", "the search is short and can miss the lowest arrangement, and the barriers have no image lowering or band bending", "the k-mesh is shifted to leave out the zone's centre, so states at a band's very edge aren't sampled; a negative barrier means that the Fermi level lies in the band, and its size is rough", "VASP supplied the band edges' small steps from the k-mesh to the true extrema, and the spin–orbit shift"], "caution": "Some of these results are doubtful; see the notes after them.", "electron_barrier_eV": 0.49, "hole_barrier_eV": 0.16, "hse06_band_gap_eV": 0.65, "interface_energy_J_per_m2": 0.69, "interface_energy_with_no_reservoir_J_per_m2": 0.78, "values_are": "means over the cells", "cells_without_a_result": 0, "barrier_standard_error_eV": 0.13, "barrier_standard_error_is": "from these cells' scatter", "chemical_potentials_against_the_elements_eV": {"Ge": 0.0, "Ti": -1.12, "Rh": -0.67}, "cells": [{"contact_face": "(110)", "contact_strains_percent": [2.8, -2.3], "area_angstrom2": 96.6, "formula": "Ge95Rh48Ti30", "electron_barrier_eV": 0.36, "hole_barrier_eV": 0.29, "interface_energy_J_per_m2": 0.65, "rough_electron_barriers_at_the_semiconductors_upper_and_lower_faces_from_the_field_in_its_middle_eV": [0.28, 0.44], "k_mesh": [4, 2, 1], "largest_force_eV_per_angstrom": 0.106, "relaxation_settled": true, "thickest_mixed_layer_angstrom": 0.0, "contact_atoms": 78, "contact_atoms_over_3.6_angstrom_from_the_semiconductors": 42, "structure_from_the_learned_potential": {"lattice_angstrom": [[8.027, 0.0, 0.0], [0.0, 12.04, 0.0], [-2.014, 3.665, 33.847]], "species": ["Rh", "Rh", "Ti", "Ti", "Rh", "Rh", "Rh", "Rh", "Ti", "Rh", "Rh", "Ti", "Ti", "Rh", "Rh", "Ti", "Rh", "Rh", "Rh", "Rh", "Ti", "Ti", "Ge", "Ge", "Ge", "Ge", "Ge", "Ge", "Ge", "Ge", "Ge", "Ge", "Ge", "Ge", "Ge", "Ge", "Ge", "Ge", "Ge", "Ge", "Ge", "Ge", "Ge", "Ge", "Ge", "Ge", "Ge", "Ge", "Ge", "Ge", "Ge", "Ge", "Ge", "Ge", "Ge", "Ge", "Ge", "Ge", "Ge", "Ge", "Ge", "Ge", "Ge", "Ge", "Ge", "Ge", "Ge", "Ge", "Ge", "Ge", "Ge", "Ge", "Ge", "Ge", "Ge", "Ge", "Ge", "Ge", "Ge", "Ge", "Ge", "Ge", "Ge", "Ge", "Ge", "Ge", "Ge", "Ge", "Ge", "Ge", "Ge", "Ge", "Ge", "Ge", "Ge", "Ge", "Ge", "Ge", "Ge", "Ge", "Ge", "Ge", "Ge", "Ge", "Ge", "Ge", "Ge", "Ge", "Ge", "Ge", "Ge", "Ge", "Ge", "Ge", "Ge", "Ge", "Ge", "Rh", "Rh", "Ti", "Ti", "Ti", "Ti", "Rh", "Rh", "Rh", "Rh", "Rh", "Rh", "Ti", "Ti", "Rh", "Rh", "Rh", "Rh", "Ti", "Ti", "Ti", "Ti", "Rh", "Rh", "Rh", "Rh", "Ti", "Ti", "Rh", "Rh", "Rh", "Rh", "Ti", "Ti", "Rh", "Rh", "Rh", "Rh", "Ti", "Ti", "Rh", "Rh", "Rh", "Rh", "Ti", "Ti", "Rh", "Rh", "Rh", "Rh", "Ti", "Ti", "Ti", "Ti", "Rh", "Rh"], "cartesian_positions_angstrom": [[2.018, 9.269, -13.826], [6.02, 9.268, -13.824], [8.032, 2.043, -13.806], [4.019, 2.046, -13.805], [4.021, 11.265, -13.244], [8.034, 11.243, -13.229], [6.042, 3.838, -13.145], [1.999, 3.838, -13.144], [4.02, 5.218, -12.602], [2.011, 1.127, -12.492], [6.03, 1.128, -12.492], [8.033, 5.329, -12.543], [8.033, 8.818, -12.259], [2.028, 6.753, -12.3], [6.008, 6.75, -12.298], [4.017, 8.893, -12.216], [2.016, 10.68, -11.252], [6.021, 10.682, -11.252], [8.033, 2.877, -11.306], [4.02, 2.877, -11.297], [8.03, 0.161, -10.936], [4.017, 0.138, -10.937], [6.05, 4.553, -10.762], [1.994, 4.554, -10.761], [6.132, 8.408, -10.423], [1.906, 8.406, -10.421], [4.019, 6.82, -10.443], [2.011, 1.946, -10.115], [6.025, 1.946, -10.116], [6.024, 11.711, -8.912], [2.009, 11.71, -8.912], [6.032, 4.924, -8.349], [1.994, 4.924, -8.348], [6.039, 7.434, -8.21], [1.99, 7.436, -8.208], [4.017, 11.961, -7.346], [8.031, 11.953, -7.345], [4.013, 4.143, -7.15], [8.026, 4.116, -7.138], [4.015, 7.99, -6.961], [8.027, 7.982, -6.923], [4.014, 1.999, -5.823], [4.014, 6.003, -5.57], [4.014, 10.077, -5.707], [0.001, 1.985, -5.815], [0.001, 5.982, -5.561], [0.0, 10.079, -5.699], [6.02, 10.033, -4.257], [6.02, 2.007, -4.257], [6.02, 6.02, -4.257], [2.007, 10.033, -4.257], [2.007, 2.007, -4.257], [2.007, 6.02, -4.257], [6.02, 12.04, -2.838], [6.02, 4.013, -2.838], [6.02, 8.027, -2.838], [2.007, 12.04, -2.838], [2.007, 4.013, -2.838], [2.007, 8.027, -2.838], [0.0, 8.027, -1.419], [0.0, 0.0, -1.419], [0.0, 4.013, -1.419], [4.013, 8.027, -1.419], [4.013, 0.0, -1.419], [4.013, 4.013, -1.419], [0.0, 10.033, 0.0], [0.0, 2.007, 0.0], [0.0, 6.02, 0.0], [4.013, 10.033, 0.0], [4.013, 2.007, 0.0], [4.013, 6.02, 0.0], [2.007, 6.02, 1.419], [2.007, 10.033, 1.419], [2.007, 2.007, 1.419], [6.02, 6.02, 1.419], [6.02, 10.033, 1.419], [6.02, 2.007, 1.419], [2.007, 8.027, 2.838], [2.007, 12.04, 2.838], [2.007, 4.013, 2.838], [6.02, 8.027, 2.838], [6.02, 12.04, 2.838], [6.02, 4.013, 2.838], [4.013, 4.013, 4.257], [4.013, 8.027, 4.257], [4.013, 0.0, 4.257], [8.027, 4.013, 4.257], [8.027, 8.027, 4.257], [8.027, 0.0, 4.257], [4.01, 6.024, 5.696], [4.012, 10.011, 5.702], [4.01, 2.023, 5.665], [8.023, 6.024, 5.696], [8.025, 10.011, 5.702], [8.024, 2.023, 5.665], [6.016, 2.023, 7.077], [2.003, 2.024, 7.077], [2.002, 6.06, 7.131], [6.016, 6.06, 7.132], [2.004, 9.981, 7.151], [6.017, 9.98, 7.151], [6.008, 0.012, 8.462], [1.995, 0.013, 8.462], [2.003, 4.03, 8.521], [6.017, 4.03, 8.521], [2.007, 7.998, 8.689], [6.02, 7.998, 8.69], [4.0, 0.046, 9.848], [8.013, 0.045, 9.848], [4.01, 4.213, 9.988], [8.023, 4.213, 9.988], [-0.002, 7.699, 10.169], [4.011, 7.699, 10.169], [2.011, 10.151, 11.058], [6.025, 10.151, 11.059], [-0.0, 1.986, 11.489], [4.013, 1.986, 11.49], [-0.0, 5.846, 11.85], [4.012, 5.846, 11.85], [6.018, 3.968, 11.885], [2.005, 3.968, 11.885], [6.019, 7.397, 12.104], [2.006, 7.398, 12.105], [4.011, 11.54, 12.229], [-0.002, 11.54, 12.229], [4.012, 8.807, 12.502], [-0.002, 8.807, 12.502], [2.004, 1.539, 12.979], [6.017, 1.539, 12.98], [2.007, 10.773, 13.626], [6.02, 10.774, 13.626], [-0.003, 3.508, 13.564], [4.01, 3.508, 13.564], [2.008, 5.458, 13.902], [6.021, 5.458, 13.901], [-0.002, 0.986, 14.413], [4.011, 0.986, 14.413], [-0.001, 6.914, 14.406], [4.013, 6.915, 14.407], [6.02, 8.355, 14.65], [2.007, 8.354, 14.651], [4.013, 10.399, 15.02], [0.001, 10.399, 15.019], [2.004, 3.162, 15.291], [6.018, 3.161, 15.29], [2.006, 0.379, 15.761], [6.019, 0.378, 15.759], [-0.002, 4.888, 15.943], [4.013, 4.888, 15.942], [2.005, 6.387, 16.7], [6.019, 6.395, 16.704], [-0.0, 8.169, 16.712], [4.014, 8.169, 16.712], [-0.002, 2.191, 16.754], [4.013, 2.191, 16.752], [2.006, 9.972, 16.781], [6.019, 9.965, 16.775], [-0.007, 11.556, 17.559], [4.017, 11.557, 17.56], [2.007, 3.966, 17.766], [6.02, 3.966, 17.766], [2.008, 1.19, 18.245], [6.02, 1.197, 18.243], [-0.001, 5.939, 18.481], [4.014, 5.938, 18.48], [2.007, 8.009, 18.721], [6.02, 8.02, 18.736], [-0.003, 3.381, 19.144], [4.015, 3.381, 19.143], [-0.004, 9.518, 19.005], [4.014, 9.519, 19.006], [2.006, 10.957, 19.534], [6.02, 10.961, 19.549]]}, "structure_relaxed_in_r2scan": {"lattice_angstrom": [[8.027, 0.0, 0.0], [0.0, 12.04, 0.0], [-2.012, 3.628, 33.838]], "species": ["Rh", "Rh", "Ti", "Ti", "Rh", "Rh", "Rh", "Rh", "Ti", "Rh", "Rh", "Ti", "Ti", "Rh", "Rh", "Ti", "Rh", "Rh", "Rh", "Rh", "Ti", "Ti", "Ge", "Ge", "Ge", "Ge", "Ge", "Ge", "Ge", "Ge", "Ge", "Ge", "Ge", "Ge", "Ge", "Ge", "Ge", "Ge", "Ge", "Ge", "Ge", "Ge", "Ge", "Ge", "Ge", "Ge", "Ge", "Ge", "Ge", "Ge", "Ge", "Ge", "Ge", "Ge", "Ge", "Ge", "Ge", "Ge", "Ge", "Ge", "Ge", "Ge", "Ge", "Ge", "Ge", "Ge", "Ge", "Ge", "Ge", "Ge", "Ge", "Ge", "Ge", "Ge", "Ge", "Ge", "Ge", "Ge", "Ge", "Ge", "Ge", "Ge", "Ge", "Ge", "Ge", "Ge", "Ge", "Ge", "Ge", "Ge", "Ge", "Ge", "Ge", "Ge", "Ge", "Ge", "Ge", "Ge", "Ge", "Ge", "Ge", "Ge", "Ge", "Ge", "Ge", "Ge", "Ge", "Ge", "Ge", "Ge", "Ge", "Ge", "Ge", "Ge", "Ge", "Ge", "Ge", "Rh", "Rh", "Ti", "Ti", "Ti", "Ti", "Rh", "Rh", "Rh", "Rh", "Rh", "Rh", "Ti", "Ti", "Rh", "Rh", "Rh", "Rh", "Ti", "Ti", "Ti", "Ti", "Rh", "Rh", "Rh", "Rh", "Ti", "Ti", "Rh", "Rh", "Rh", "Rh", "Ti", "Ti", "Rh", "Rh", "Rh", "Rh", "Ti", "Ti", "Rh", "Rh", "Rh", "Rh", "Ti", "Ti", "Rh", "Rh", "Rh", "Rh", "Ti", "Ti", "Ti", "Ti", "Rh", "Rh"], "cartesian_positions_angstrom": [[2.02, 9.292, -13.785], [6.016, 9.292, -13.784], [8.031, 2.019, -13.853], [4.017, 2.027, -13.843], [4.017, 11.298, -13.204], [8.031, 11.25, -13.164], [6.034, 3.753, -13.17], [2.001, 3.753, -13.17], [4.017, 5.171, -12.609], [1.998, 1.102, -12.469], [6.036, 1.102, -12.47], [8.031, 5.312, -12.546], [8.032, 8.803, -12.238], [2.025, 6.702, -12.338], [6.009, 6.701, -12.337], [4.018, 8.945, -12.187], [2.038, 10.698, -11.209], [5.997, 10.698, -11.21], [8.03, 2.858, -11.348], [4.017, 2.836, -11.327], [8.031, 0.163, -10.846], [4.018, 0.139, -10.851], [6.05, 4.533, -10.766], [1.985, 4.534, -10.766], [6.133, 8.391, -10.448], [1.904, 8.39, -10.447], [4.018, 6.857, -10.478], [2.008, 1.938, -10.102], [6.027, 1.937, -10.102], [6.023, 11.683, -8.865], [2.01, 11.683, -8.865], [6.028, 4.952, -8.346], [2.0, 4.952, -8.346], [6.041, 7.452, -8.209], [1.987, 7.452, -8.208], [4.016, 11.97, -7.318], [8.029, 11.962, -7.315], [4.014, 4.147, -7.159], [8.027, 4.114, -7.157], [4.014, 7.989, -6.964], [8.027, 7.986, -6.921], [4.014, 2.013, -5.814], [4.013, 6.003, -5.573], [4.014, 10.064, -5.699], [0.001, 1.998, -5.804], [0.0, 5.976, -5.569], [0.0, 10.069, -5.688], [6.02, 10.033, -4.257], [6.02, 2.007, -4.257], [6.02, 6.02, -4.257], [2.007, 10.033, -4.257], [2.007, 2.007, -4.257], [2.007, 6.02, -4.257], [6.02, 12.04, -2.838], [6.02, 4.013, -2.838], [6.02, 8.027, -2.838], [2.007, 12.04, -2.838], [2.007, 4.013, -2.838], [2.007, 8.027, -2.838], [0.0, 8.027, -1.419], [0.0, 0.0, -1.419], [0.0, 4.013, -1.419], [4.013, 8.027, -1.419], [4.013, 0.0, -1.419], [4.013, 4.013, -1.419], [0.0, 10.033, 0.0], [0.0, 2.007, 0.0], [0.0, 6.02, 0.0], [4.013, 10.033, 0.0], [4.013, 2.007, 0.0], [4.013, 6.02, 0.0], [2.007, 6.02, 1.419], [2.007, 10.033, 1.419], [2.007, 2.007, 1.419], [6.02, 6.02, 1.419], [6.02, 10.033, 1.419], [6.02, 2.007, 1.419], [2.007, 8.027, 2.838], [2.007, 12.04, 2.838], [2.007, 4.013, 2.838], [6.02, 8.027, 2.838], [6.02, 12.04, 2.838], [6.02, 4.013, 2.838], [4.013, 4.013, 4.257], [4.013, 8.027, 4.257], [4.013, 0.0, 4.257], [8.027, 4.013, 4.257], [8.027, 8.027, 4.257], [8.027, 0.0, 4.257], [4.012, 6.024, 5.699], [4.013, 10.011, 5.694], [4.011, 2.026, 5.66], [8.025, 6.024, 5.699], [8.026, 10.011, 5.694], [8.025, 2.026, 5.66], [6.018, 2.01, 7.068], [2.004, 2.009, 7.069], [2.005, 6.093, 7.143], [6.018, 6.094, 7.143], [2.006, 10.001, 7.128], [6.019, 10.002, 7.128], [6.013, 0.008, 8.462], [2.0, 0.006, 8.464], [2.005, 4.026, 8.492], [6.018, 4.026, 8.492], [2.006, 8.054, 8.706], [6.02, 8.056, 8.708], [4.006, 0.093, 9.848], [8.019, 0.093, 9.848], [4.012, 4.259, 9.951], [8.025, 4.259, 9.951], [0.001, 7.661, 10.177], [4.011, 7.661, 10.177], [2.005, 10.197, 11.086], [6.019, 10.198, 11.084], [-0.001, 1.994, 11.469], [4.012, 1.994, 11.469], [-0.002, 5.844, 11.848], [4.012, 5.844, 11.848], [6.019, 3.943, 11.825], [2.006, 3.944, 11.822], [6.019, 7.408, 12.142], [2.006, 7.406, 12.147], [4.013, 11.539, 12.262], [-0.001, 11.539, 12.262], [4.012, 8.798, 12.522], [-0.001, 8.798, 12.522], [2.005, 1.549, 12.985], [6.019, 1.55, 12.988], [2.006, 10.759, 13.656], [6.019, 10.76, 13.654], [0.0, 3.479, 13.562], [4.01, 3.479, 13.562], [2.006, 5.401, 13.877], [6.019, 5.401, 13.877], [-0.0, 0.977, 14.407], [4.011, 0.977, 14.408], [-0.002, 6.898, 14.401], [4.014, 6.899, 14.401], [6.019, 8.369, 14.684], [2.006, 8.365, 14.688], [4.012, 10.397, 15.072], [-0.0, 10.397, 15.072], [2.005, 3.147, 15.258], [6.019, 3.146, 15.253], [2.005, 0.384, 15.793], [6.019, 0.382, 15.791], [-0.002, 4.874, 15.905], [4.013, 4.874, 15.906], [2.006, 6.356, 16.655], [6.019, 6.372, 16.662], [-0.004, 8.191, 16.718], [4.014, 8.191, 16.718], [-0.002, 2.207, 16.753], [4.013, 2.207, 16.752], [2.005, 10.007, 16.803], [6.018, 10.0, 16.798], [-0.006, 11.586, 17.582], [4.017, 11.587, 17.582], [2.005, 3.97, 17.736], [6.019, 3.974, 17.725], [2.006, 1.172, 18.275], [6.018, 1.183, 18.261], [-0.006, 5.915, 18.404], [4.016, 5.914, 18.404], [2.005, 7.945, 18.71], [6.019, 7.971, 18.736], [-0.012, 3.337, 19.147], [4.023, 3.336, 19.147], [0.002, 9.486, 18.996], [4.009, 9.486, 18.996], [2.005, 10.944, 19.508], [6.018, 10.951, 19.518]]}}, {"contact_face": "(010)", "contact_strains_percent": [5.7, 3.6], "area_angstrom2": 96.6, "formula": "Ge114Rh56Ti33", "electron_barrier_eV": 0.62, "hole_barrier_eV": 0.04, "interface_energy_J_per_m2": 0.73, "k_mesh": [6, 2, 1], "largest_force_eV_per_angstrom": 0.084, "relaxation_settled": true, "thickest_mixed_layer_angstrom": 1.7, "contact_atoms": 89, "contact_atoms_over_3.6_angstrom_from_the_semiconductors": 48, "structure_from_the_learned_potential": {"lattice_angstrom": [[4.013, 4.013, 0.0], [-12.04, 12.04, 0.0], [5.742, -6.197, 40.417]], "species": ["Ti", "Ti", "Ti", "Ti", "Rh", "Rh", "Rh", "Rh", "Rh", "Rh", "Rh", "Ti", "Rh", "Ti", "Ti", "Ti", "Rh", "Rh", "Rh", "Ge", "Ge", "Ge", "Ge", "Rh", "Ge", "Ge", "Ge", "Ge", "Ge", "Ge", "Ge", "Ge", "Ge", "Ge", "Ge", "Ge", "Ge", "Ge", "Ge", "Ge", "Ge", "Ge", "Ge", "Ge", "Ge", "Ge", "Ge", "Ge", "Ge", "Ge", "Ge", "Ge", "Ge", "Ge", "Ge", "Ge", "Ge", "Ge", "Ge", "Ge", "Ge", "Ge", "Ge", "Ge", "Ge", "Ge", "Ge", "Ge", "Ge", "Ge", "Ge", "Ge", "Ge", "Ge", "Ge", "Ge", "Ge", "Ge", "Ge", "Ge", "Ge", "Ge", "Ge", "Ge", "Ge", "Ge", "Ge", "Ge", "Ge", "Ge", "Ge", "Ge", "Ge", "Ge", "Ge", "Ge", "Ge", "Ge", "Ge", "Ge", "Ge", "Ge", "Ge", "Ge", "Ge", "Ge", "Ge", "Ge", "Ge", "Ge", "Ge", "Ge", "Ge", "Ge", "Ge", "Ge", "Ge", "Ge", "Ge", "Ge", "Ge", "Ge", "Ge", "Ge", "Ge", "Ge", "Ge", "Ge", "Ti", "Ge", "Ge", "Rh", "Rh", "Ge", "Ge", "Ge", "Ge", "Rh", "Rh", "Ti", "Ti", "Ti", "Ti", "Rh", "Rh", "Rh", "Rh", "Rh", "Ti", "Rh", "Rh", "Rh", "Ti", "Ti", "Ti", "Rh", "Rh", "Rh", "Rh", "Ti", "Ti", "Ti", "Ti", "Rh", "Rh", "Rh", "Rh", "Rh", "Rh", "Rh", "Rh", "Ti", "Ti", "Ti", "Ti", "Rh", "Rh", "Rh", "Rh", "Ti", "Ti", "Ti", "Ti", "Rh", "Rh", "Rh", "Rh", "Rh", "Rh", "Rh", "Rh", "Ti", "Ti", "Ti", "Ti", "Rh", "Rh", "Rh", "Rh", "Rh", "Rh", "Rh", "Rh"], "cartesian_positions_angstrom": [[-3.862, 7.132, -16.174], [-6.891, 10.198, -16.178], [-9.9, 13.227, -16.131], [-0.854, 4.145, -16.09], [-7.927, 15.182, -15.828], [-4.885, 12.208, -15.829], [-1.866, 9.136, -15.788], [1.127, 6.146, -15.75], [-4.815, 9.212, -14.839], [-7.782, 12.33, -14.792], [-1.793, 6.206, -14.713], [-6.815, 7.254, -14.727], [1.271, 3.276, -14.724], [-9.819, 10.32, -14.7], [-0.764, 1.263, -14.63], [-3.781, 4.19, -14.617], [-10.505, 12.658, -13.686], [-4.409, 6.583, -13.676], [-7.439, 9.635, -13.694], [-5.669, 11.399, -13.676], [-2.684, 8.319, -13.631], [0.364, 5.281, -13.559], [-8.634, 14.538, -13.58], [-1.35, 3.542, -13.507], [-8.584, 11.674, -12.503], [-5.474, 8.568, -12.483], [-2.649, 5.4, -12.357], [0.121, 2.03, -12.02], [-2.151, 10.013, -11.934], [0.558, 6.945, -11.777], [-4.305, 11.287, -11.604], [-8.061, 13.792, -11.286], [-7.995, 9.686, -11.081], [-1.784, 2.026, -10.197], [1.855, 2.091, -10.122], [-2.66, 5.971, -9.906], [-5.859, 10.06, -9.934], [-6.08, 14.034, -9.842], [-5.21, 5.971, -9.7], [1.946, 4.082, -8.67], [-1.978, 3.951, -8.625], [-10.132, 12.139, -8.588], [-1.958, 7.96, -8.535], [-5.882, 8.035, -8.493], [-6.07, 12.028, -8.426], [-0.006, 4.05, -7.163], [3.925, 4.038, -7.159], [0.057, 7.902, -7.12], [-7.987, 8.04, -7.119], [-8.119, 12.071, -7.096], [-3.928, 8.069, -7.041], [-8.035, 10.049, -5.687], [-8.042, 14.085, -5.69], [-4.002, 5.975, -5.711], [-3.995, 10.074, -5.655], [-0.008, 2.029, -5.719], [0.005, 5.974, -5.651], [-2.007, 10.033, -4.257], [-6.02, 10.033, -4.257], [2.007, 6.02, -4.257], [-2.007, 6.02, -4.257], [-6.02, 14.047, -4.257], [2.007, 2.007, -4.257], [-6.02, 8.027, -2.838], [-6.02, 12.04, -2.838], [-2.007, 4.013, -2.838], [-2.007, 8.027, -2.838], [-10.033, 12.04, -2.838], [2.007, 4.013, -2.838], [0.0, 8.027, -1.419], [-4.013, 8.027, -1.419], [4.013, 4.013, -1.419], [0.0, 4.013, -1.419], [-4.013, 12.04, -1.419], [-8.027, 12.04, -1.419], [-4.013, 6.02, 0.0], [-4.013, 10.033, 0.0], [0.0, 2.007, 0.0], [0.0, 6.02, 0.0], [-8.027, 10.033, 0.0], [-8.027, 14.047, 0.0], [2.007, 6.02, 1.419], [-2.007, 6.02, 1.419], [-6.02, 14.047, 1.419], [2.007, 2.007, 1.419], [-2.007, 10.033, 1.419], [-6.02, 10.033, 1.419], [-2.007, 4.013, 2.838], [-2.007, 8.027, 2.838], [-10.033, 12.04, 2.838], [2.007, 4.013, 2.838], [-6.02, 8.027, 2.838], [-6.02, 12.04, 2.838], [4.013, 4.013, 4.257], [0.0, 4.013, 4.257], [-4.013, 12.04, 4.257], [-8.027, 12.04, 4.257], [0.0, 8.027, 4.257], [-4.013, 8.027, 4.257], [-0.01, 2.0, 5.698], [0.018, 6.007, 5.686], [-7.998, 10.035, 5.653], [-8.028, 14.048, 5.738], [-4.042, 6.012, 5.675], [-4.026, 10.052, 5.666], [-2.018, 5.968, 7.059], [-6.019, 10.074, 7.097], [-6.064, 6.053, 7.1], [-9.948, 10.084, 7.103], [2.008, 5.982, 7.159], [-10.086, 14.004, 7.179], [-2.134, 7.991, 8.411], [-6.058, 12.089, 8.509], [-5.956, 8.094, 8.532], [-2.106, 4.008, 8.56], [1.986, 3.971, 8.626], [-9.993, 11.987, 8.672], [-8.033, 15.153, 9.884], [-0.219, 8.208, 9.858], [-8.001, 8.078, 9.882], [-0.092, 3.982, 10.009], [-3.991, 7.972, 10.032], [-7.948, 12.558, 10.082], [-0.228, 6.154, 11.173], [-3.325, 10.079, 11.248], [0.919, 2.328, 11.597], [-4.714, 6.072, 11.573], [-7.808, 9.885, 11.642], [-5.901, 11.812, 11.777], [-11.377, 11.836, 12.128], [-2.203, 2.834, 12.29], [-9.708, 10.387, 13.234], [-6.46, 7.75, 13.275], [-1.439, 6.692, 13.336], [-4.641, 9.658, 13.314], [-7.615, 12.73, 13.396], [1.635, 3.744, 13.47], [-3.491, 4.732, 13.42], [-0.621, 1.447, 13.507], [-7.301, 9.949, 14.274], [-4.239, 6.968, 14.274], [-10.233, 12.868, 14.396], [-1.169, 3.949, 14.446], [-5.331, 11.827, 14.506], [-8.344, 14.82, 14.598], [-2.36, 8.805, 14.514], [0.699, 5.82, 14.626], [0.932, 2.992, 15.744], [-3.105, 11.076, 15.613], [-2.055, 6.086, 15.714], [-8.09, 12.044, 15.75], [-5.1, 9.103, 15.697], [-0.102, 8.107, 15.717], [-6.09, 14.018, 15.741], [2.953, 5.053, 15.93], [-7.894, 9.245, 16.69], [-10.853, 12.224, 16.732], [-1.889, 3.3, 16.745], [-4.903, 6.312, 16.661], [-5.99, 11.14, 17.128], [-8.999, 14.139, 17.168], [0.003, 5.176, 17.159], [-3.001, 8.197, 17.065], [-6.629, 13.508, 18.038], [2.325, 4.419, 18.102], [-0.648, 7.533, 18.012], [-3.616, 10.549, 17.978], [-8.629, 11.493, 18.416], [0.341, 2.424, 18.403], [-2.66, 5.53, 18.372], [-5.636, 8.54, 18.368], [-7.999, 9.145, 19.304], [-11.008, 12.14, 19.328], [-1.998, 3.154, 19.312], [-5.009, 6.173, 19.276], [-5.861, 11.286, 19.654], [-8.861, 14.265, 19.676], [0.132, 5.287, 19.654], [-2.871, 8.31, 19.621], [-8.07, 12.066, 20.735], [0.944, 3.053, 20.695], [-2.08, 6.096, 20.685], [-5.073, 9.089, 20.705], [-10.07, 10.065, 20.724], [-1.053, 1.05, 20.699], [-4.075, 4.095, 20.678], [-7.077, 7.087, 20.696], [-7.276, 9.869, 21.776], [-10.298, 12.866, 21.75], [-1.278, 3.862, 21.729], [-4.284, 6.881, 21.735], [-5.139, 12.011, 22.122], [-8.155, 15.004, 22.108], [0.86, 6.003, 22.073], [-2.14, 9.029, 22.072], [-7.507, 12.639, 23.044], [1.528, 3.645, 22.978], [-1.488, 6.668, 22.972], [-4.509, 9.662, 23.02], [-9.522, 10.602, 23.453], [-0.498, 1.609, 23.399], [-3.522, 4.654, 23.403], [-6.53, 7.64, 23.437]]}, "structure_relaxed_in_r2scan": {"lattice_angstrom": [[4.013, 4.013, 0.0], [-12.04, 12.04, 0.0], [5.767, -6.193, 40.359]], "species": ["Ti", "Ti", "Ti", "Ti", "Rh", "Rh", "Rh", "Rh", "Rh", "Rh", "Rh", "Ti", "Rh", "Ti", "Ti", "Ti", "Rh", "Rh", "Rh", "Ge", "Ge", "Ge", "Ge", "Rh", "Ge", "Ge", "Ge", "Ge", "Ge", "Ge", "Ge", "Ge", "Ge", "Ge", "Ge", "Ge", "Ge", "Ge", "Ge", "Ge", "Ge", "Ge", "Ge", "Ge", "Ge", "Ge", "Ge", "Ge", "Ge", "Ge", "Ge", "Ge", "Ge", "Ge", "Ge", "Ge", "Ge", "Ge", "Ge", "Ge", "Ge", "Ge", "Ge", "Ge", "Ge", "Ge", "Ge", "Ge", "Ge", "Ge", "Ge", "Ge", "Ge", "Ge", "Ge", "Ge", "Ge", "Ge", "Ge", "Ge", "Ge", "Ge", "Ge", "Ge", "Ge", "Ge", "Ge", "Ge", "Ge", "Ge", "Ge", "Ge", "Ge", "Ge", "Ge", "Ge", "Ge", "Ge", "Ge", "Ge", "Ge", "Ge", "Ge", "Ge", "Ge", "Ge", "Ge", "Ge", "Ge", "Ge", "Ge", "Ge", "Ge", "Ge", "Ge", "Ge", "Ge", "Ge", "Ge", "Ge", "Ge", "Ge", "Ge", "Ge", "Ge", "Ge", "Ge", "Ge", "Ti", "Ge", "Ge", "Rh", "Rh", "Ge", "Ge", "Ge", "Ge", "Rh", "Rh", "Ti", "Ti", "Ti", "Ti", "Rh", "Rh", "Rh", "Rh", "Rh", "Ti", "Rh", "Rh", "Rh", "Ti", "Ti", "Ti", "Rh", "Rh", "Rh", "Rh", "Ti", "Ti", "Ti", "Ti", "Rh", "Rh", "Rh", "Rh", "Rh", "Rh", "Rh", "Rh", "Ti", "Ti", "Ti", "Ti", "Rh", "Rh", "Rh", "Rh", "Ti", "Ti", "Ti", "Ti", "Rh", "Rh", "Rh", "Rh", "Rh", "Rh", "Rh", "Rh", "Ti", "Ti", "Ti", "Ti", "Rh", "Rh", "Rh", "Rh", "Rh", "Rh", "Rh", "Rh"], "cartesian_positions_angstrom": [[-3.871, 7.12, -16.153], [-6.93, 10.237, -16.172], [-9.947, 13.217, -16.116], [-0.831, 4.089, -16.037], [-8.024, 15.106, -15.846], [-4.983, 12.132, -15.827], [-1.95, 9.065, -15.763], [1.11, 6.08, -15.71], [-4.889, 9.174, -14.861], [-7.831, 12.356, -14.749], [-1.891, 6.138, -14.667], [-6.868, 7.229, -14.78], [1.315, 3.236, -14.449], [-9.83, 10.251, -14.732], [-0.806, 1.199, -14.615], [-3.842, 4.144, -14.625], [-10.586, 12.518, -13.724], [-4.489, 6.526, -13.683], [-7.483, 9.662, -13.689], [-5.628, 11.361, -13.593], [-2.784, 8.298, -13.574], [0.273, 5.345, -13.498], [-8.397, 14.652, -13.442], [-1.357, 3.497, -13.487], [-8.679, 11.591, -12.492], [-5.558, 8.485, -12.505], [-2.733, 5.354, -12.337], [0.328, 2.104, -12.166], [-2.22, 9.96, -11.885], [0.556, 6.964, -11.736], [-4.398, 11.098, -11.449], [-8.063, 13.651, -11.219], [-7.968, 9.541, -11.101], [-1.729, 2.102, -10.192], [1.865, 2.103, -10.082], [-2.696, 5.996, -9.885], [-5.971, 10.114, -9.78], [-6.06, 14.04, -9.857], [-5.226, 5.997, -9.68], [1.989, 4.122, -8.662], [-1.969, 3.995, -8.598], [-10.135, 12.137, -8.585], [-1.96, 7.982, -8.53], [-5.879, 8.044, -8.454], [-6.08, 12.093, -8.363], [0.015, 4.075, -7.16], [3.944, 4.041, -7.143], [0.056, 7.908, -7.109], [-7.982, 8.044, -7.098], [-8.137, 12.091, -7.074], [-3.92, 8.059, -7.015], [-8.032, 10.055, -5.682], [-8.047, 14.094, -5.676], [-3.997, 5.972, -5.705], [-3.994, 10.071, -5.646], [-0.003, 2.04, -5.721], [0.011, 5.986, -5.642], [-2.007, 10.033, -4.257], [-6.02, 10.033, -4.257], [2.007, 6.02, -4.257], [-2.007, 6.02, -4.257], [-6.02, 14.047, -4.257], [2.007, 2.007, -4.257], [-6.02, 8.027, -2.838], [-6.02, 12.04, -2.838], [-2.007, 4.013, -2.838], [-2.007, 8.027, -2.838], [-10.033, 12.04, -2.838], [2.007, 4.013, -2.838], [0.0, 8.027, -1.419], [-4.013, 8.027, -1.419], [4.013, 4.013, -1.419], [0.0, 4.013, -1.419], [-4.013, 12.04, -1.419], [-8.027, 12.04, -1.419], [-4.013, 6.02, 0.0], [-4.013, 10.033, 0.0], [0.0, 2.007, 0.0], [0.0, 6.02, 0.0], [-8.027, 10.033, 0.0], [-8.027, 14.047, 0.0], [2.007, 6.02, 1.419], [-2.007, 6.02, 1.419], [-6.02, 14.047, 1.419], [2.007, 2.007, 1.419], [-2.007, 10.033, 1.419], [-6.02, 10.033, 1.419], [-2.007, 4.013, 2.838], [-2.007, 8.027, 2.838], [-10.033, 12.04, 2.838], [2.007, 4.013, 2.838], [-6.02, 8.027, 2.838], [-6.02, 12.04, 2.838], [4.013, 4.013, 4.257], [0.0, 4.013, 4.257], [-4.013, 12.04, 4.257], [-8.027, 12.04, 4.257], [0.0, 8.027, 4.257], [-4.013, 8.027, 4.257], [-0.023, 2.001, 5.693], [0.017, 6.006, 5.681], [-8.007, 10.033, 5.65], [-8.04, 14.044, 5.738], [-4.04, 6.013, 5.672], [-4.027, 10.054, 5.659], [-2.014, 5.975, 7.045], [-6.021, 10.075, 7.086], [-6.065, 6.047, 7.087], [-9.96, 10.079, 7.096], [1.997, 5.986, 7.156], [-10.101, 14.011, 7.172], [-2.135, 7.993, 8.397], [-6.077, 12.084, 8.507], [-5.952, 8.09, 8.509], [-2.111, 4.026, 8.539], [1.952, 3.977, 8.622], [-10.012, 11.988, 8.657], [-8.053, 15.162, 9.871], [-0.214, 8.223, 9.825], [-7.984, 8.092, 9.873], [-0.139, 4.013, 10.024], [-3.997, 7.973, 10.016], [-7.974, 12.569, 10.063], [-0.179, 6.194, 11.175], [-3.289, 10.078, 11.224], [0.934, 2.331, 11.557], [-4.688, 6.071, 11.547], [-7.892, 9.93, 11.611], [-5.921, 11.707, 11.698], [-11.387, 11.855, 12.123], [-2.143, 2.865, 12.265], [-9.712, 10.404, 13.215], [-6.429, 7.742, 13.253], [-1.465, 6.663, 13.29], [-4.64, 9.696, 13.274], [-7.565, 12.727, 13.375], [1.659, 3.719, 13.438], [-3.426, 4.789, 13.405], [-0.596, 1.437, 13.513], [-7.296, 9.979, 14.268], [-4.227, 6.981, 14.233], [-10.232, 12.843, 14.401], [-1.124, 3.952, 14.412], [-5.266, 11.866, 14.476], [-8.3, 14.818, 14.59], [-2.354, 8.81, 14.477], [0.719, 5.853, 14.564], [0.976, 3.01, 15.725], [-3.074, 11.101, 15.598], [-2.027, 6.098, 15.683], [-8.048, 12.084, 15.72], [-5.095, 9.151, 15.647], [-0.091, 8.117, 15.695], [-6.059, 14.038, 15.773], [2.954, 5.063, 15.932], [-7.845, 9.272, 16.672], [-10.842, 12.254, 16.719], [-1.842, 3.344, 16.7], [-4.87, 6.327, 16.62], [-5.944, 11.175, 17.112], [-8.968, 14.164, 17.158], [0.035, 5.199, 17.13], [-2.976, 8.228, 17.033], [-6.595, 13.53, 18.041], [2.34, 4.418, 18.079], [-0.636, 7.542, 17.965], [-3.583, 10.561, 17.944], [-8.588, 11.539, 18.376], [0.357, 2.443, 18.361], [-2.645, 5.553, 18.322], [-5.585, 8.573, 18.318], [-7.953, 9.186, 19.258], [-10.962, 12.152, 19.286], [-1.975, 3.182, 19.248], [-4.976, 6.209, 19.217], [-5.817, 11.319, 19.636], [-8.806, 14.283, 19.667], [0.168, 5.334, 19.621], [-2.838, 8.348, 19.587], [-8.059, 12.051, 20.744], [0.965, 3.066, 20.649], [-2.081, 6.1, 20.639], [-5.057, 9.096, 20.679], [-10.038, 10.06, 20.704], [-1.038, 1.058, 20.654], [-4.088, 4.107, 20.627], [-7.059, 7.105, 20.638], [-7.295, 9.814, 21.78], [-10.337, 12.82, 21.728], [-1.311, 3.826, 21.68], [-4.324, 6.85, 21.71], [-5.138, 11.956, 22.119], [-8.151, 14.982, 22.09], [0.85, 6.007, 22.03], [-2.16, 9.03, 22.045], [-7.522, 12.577, 23.044], [1.51, 3.61, 22.938], [-1.541, 6.6, 22.947], [-4.612, 9.551, 23.074], [-9.534, 10.548, 23.429], [-0.54, 1.592, 23.338], [-3.575, 4.603, 23.341], [-6.603, 7.543, 23.381]]}}], "notes_on_the_results": {"notes": ["in 1 of its 2 cells the two crystals have mixed, so the interface isn't abrupt: the barrier there is that of the mixed layer found, and not of the contact's own crystal and face, and the interface energy includes the heat of that reaction, as far as this thin cell and short search let it go", "the search could add or remove atoms at the chemical potentials given, as if from a reservoir, and the interface energy includes what that gained; had the two crystals been their only source, with pure elements left over, the same cells would give 0.78 J/m², or less if those elements reacted in turn"]}, "run_times": ["structure search with the learned potential PET-MAD, 2 runs (173 to 203 atoms): 1,247 to 1,304 s each on 16 vCPUs (AMD EPYC).", "r²SCAN relaxation in our DFT code (173 atoms): 200 s on 16 vCPUs (AMD EPYC).", "r²SCAN single point in our DFT code (173 atoms): 287 s on 60 vCPUs (AMD EPYC).", "r²SCAN relaxation in our DFT code (203 atoms): 258 s on 60 vCPUs (AMD EPYC).", "r²SCAN single point in our DFT code (203 atoms): 191 s on 60 vCPUs (AMD EPYC)."]}